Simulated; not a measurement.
{"formula": "Nd3Tl5", "space_group": "Cmcm", "property": "optical response and colour of a metal", "method": {"name": "r²SCAN", "program": "our DFT code", "known_error": "In our tests on 21 metals, its reflectance near 633 nm missed the measured one by 4 percentage points in the median, but by 19 to 28 in copper, TiN and AuAl₂, and in an earlier test by 38 in VN."}, "notes": ["The spectrum is that of independent particles, without local fields or spin–orbit coupling. The free electrons' damping isn't calculated, but taken as 0.1 eV. The transitions between bands are smeared by 0.1 eV, and their lifetimes, which would smooth peaks and dips, are left out.", "A reflectance is a flat surface's at normal incidence, and the colour is that of its mirror reflection in daylight. They and ε are means over polarisations. The film is free-standing and has that mean ε, and the sunlight is AM1.5G. The sphere is far smaller than the wavelength, and a value for a range is a mean over photon energy.", "The 4f electrons of Nd are held in the core, so every transition from or to them is missing.", "The lowest plasmon is taken as the first energy at which ε₁ rises through zero with an ε₂ under 2, or under 5 if that zero is sharp. The strongest peak of energy loss can lie far higher. Over 8 eV ε₁ often grazes zero, so the plasmon can be many eV wide, and another zero could have counted. Its energy hasn't been tested against measurement.", "The remaining notes are on the crystal's structure and ground state.", "Nd is calculated as trivalent, with its 4f electrons held in the core, so their moment and levels are left out. Its PAW file is pslibrary's, regenerated with an added f projector that was set by agreement with VASP.", "The ground state's values with spin–orbit coupling are our DFT code's without it, plus the changes that VASP finds in r²SCAN, since our DFT code can't add it with our PAW files that hold 4f electrons in the core."], "structure": {"cell": {"a": 10.274, "b": 8.334, "c": 10.644}, "sites": [["Nd", "4c", 0, 0.1266, 0.25], ["Nd", "8e", 0.2969, 0, 0], ["Tl", "4c", 0, 0.5098, 0.25], ["Tl", "8f", 0, 0.1928, 0.5433], ["Tl", "8g", 0.2161, 0.793, 0.25]], "relaxed_in": "r²SCAN", "starting_structure": "a calculated one from the Materials Project"}, "values": {"unscreened_plasma_energy_of_free_electrons_eV": 2.74, "least_unscreened_plasma_energy_over_polarisations_eV": 2.52, "polarisation_of_plasmon_and_onset": "along c", "lowest_plasmon_eV": 11.18, "interband_onset_eV": null, "reflectance_percent": {"450 nm": 55, "550 nm": 55, "633 nm": 56, "650 nm": 57}, "permittivity_at_633_nm": {"ε1": -1.2, "ε2": 21}, "interband_ε2": {"0.5 eV": 60, "0.75 eV": 45, "1 eV": 41, "1.25 eV": 31, "1.5 eV": 27, "2 eV": 21, "3 eV": 15, "5 eV": 6.9}, "plasmonic_quality_−ε1/ε2_at_633_nm": 0.06, "colour_CIELAB": {"L*": 79, "a*": 1, "b*": 0, "C*": 1}, "sunlight_absorbed_by_an_opaque_piece_percent": 41, "daylight_through_a_10_nm_film_percent": 21, "width_of_hyperbolic_range_eV": 0.0, "absorption_of_a_small_sphere_in_water_um2_per_um3": {"400 to 700 nm": 14, "700 to 1350 nm": 4.7}, "mean_interband_ε2_from_800_to_2500_nm": 39}, "ground_state": {"method": "r²SCAN", "program": "our DFT code", "energy_above_hull_meV_per_atom": 0, "magnetic_order_without_4f_moments": "none"}, "notes_on_the_results": {"notes": ["The free electrons' plasma energy is 2.74 eV (2.9 along a, 2.5 along b and 2.9 along c). The plasmon is given for light polarised along c, where the crystal conducts best. That polarisation's ε₁ first rises through zero at 0.65 eV, but with an ε₂ of 35 that is too damped to count as a plasmon. The lowest zero that is sharp, or has little loss, is the plasmon at 11.18 eV.", "For light polarised along c, the ε₂ of the transitions between bands is already over 1 at 0.3 eV, the lowest energy that is looked at, so no onset is given. A clear window, in which it stays under 1 just above the plasmon, is looked for only where the plasmon lies under 5 eV.", "At 633 nm, by axis, ε is −0.80 + 22i along a, −4.7 + 18i along b and 1.8 + 24i along c. Depending on the polarisation, it reflects 56% along a, 58% along b and 55% along c, a contrast of 3 points.", "The absorption of a small sphere of it in water has no strong, clear peak between 0.5 and 5 eV, but rises to 74 μm² per μm³ by 5 eV. The sphere's plasmon needs ε₁ near −3.5 and a small ε₂.", "From 0.65 eV to 2.24 eV, ε₁ is negative for one polarisation and positive for another. But to count as hyperbolic it has to be larger in size than ε₂ in both, and no such range is 0.05 eV wide. Within that stretch it comes nearest at 1.37 eV, where ε is −5.2 + 26i along a, −1.9 + 31i along b and 6.0 + 29i along c."]}, "run_times": {"this_property": ["Our DFT code, r²SCAN single point with independent-particle optics (16 atoms, 144 k-points, 154 empty bands): 35 min on 16 vCPUs (AMD EPYC)."]}}